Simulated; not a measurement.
{"formula": "CmRuCu", "space_group": "Imma", "property": "Mössbauer parameters", "of": {"nucleus": "99Ru"}, "method": {"name": "r²SCAN", "program": "dft", "known_error": "In our tests its isomer shifts missed 11 measured ones by 0.06 mm/s on average, of a range of 1.9."}, "notes": ["The parameters are for atoms at rest. Velocities are for the γ ray of 89.4 keV. The coupling is eQVzz, for the excited level's tabulated quadrupole moment Q of +231 mb (Stone, IAEA, INDC(NDS)-0833, 2021).", "The hyperfine field rests on the calculated magnetic order, leaves out its orbital and dipolar parts, which can be as large, and isn't given as a value. In our tests on two oxides, with parallel spins, it was 0.9 and 2.9 times the measured one.", "The isomer shift is against Ru metal, from the density at the nucleus by a straight line that is fitted to the measured shifts of 11 sites. Four of those are complex ions, which we calculated in salts of our own choice. We haven't compared this nucleus's calculated couplings with measured ones.", "Spin–orbit coupling is left out, which can move the gradients at and beside Cm. In our tests it moved some heavy elements' by next to nothing, and Bi's in Bi₂Se₃ by over half.", "The gradients are those of the magnetic state, whose order, uneven filling of the orbitals or slight distortion can give a site a gradient or an asymmetry that the structure's symmetry forbids.", "The remaining notes are on the crystal's structure and ground state.", "Nearly all the compounds of Cm from which the hull is built are copies of like elements' compounds, so a missing competing phase is likelier than usual.", "r²SCAN can choose the wrong magnetic order in a metal."], "structure": {"cell": {"a": 5.256, "b": 5.016, "c": 7.819}, "sites": [["Cm", "4e", 0, 0.25, 0.623], ["Ru", "4c", 0.25, 0.25, 0.25], ["Cu", "4a", 0, 0, 0]], "relaxed_in": "r²SCAN", "starting_structure": "a guess, made by putting other elements into another crystal's structure, with its cell estimated from like compounds, by learned potentials and a fit to DFT's volumes"}, "values": {"sites": {"Ru": {"isomer_shift_mm_per_s": 0.01, "quadrupole_coupling_mm_per_s": -0.39, "Vzz_1e21_V_per_m2": -5.01, "asymmetry": 0.11, "Vzz_axis": "at 45° to its shortest bond (to Ru)", "contact_hyperfine_field_T": null}}}, "ground_state": {"method": "r²SCAN", "program": "dft", "energy_above_hull_meV_per_atom": 0, "magnetic_order": "antiferromagnetic"}, "notes_on_the_results": {"notes": ["At Ru the calculation gives a contact hyperfine field of size 1.5 T.", "By Löwdin's projections, Ru's d orbitals hold 7.42 electrons, and dxy + dx²−y² − (dxz + dyz)/2 − dz² is +0.19, with z along the axis of Vzz. These counts move charge from anions to cations, so they compare only between sites with like neighbours, and to about 0.03 electron. A positive imbalance makes Vzz more positive, but uneven p orbitals, which aren't counted, often outweigh it."]}, "run_times": {"this_property": ["r²SCAN single point with electric field gradients, 2 runs (12 atoms, spin-polarised): 42 s (448 k-points) and 83 s (924 k-points) on 16 vCPUs (Intel Xeon).", "r²SCAN single point (12 atoms, 400 k-points, spin-polarised): 73 s on 16 vCPUs (Intel Xeon).", "Together these used 53 vCPU-minutes."]}}